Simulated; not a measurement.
{"formula": "ScMn5Pt6", "space_group": "Cmmm", "property": "electric field gradients and quadrupole couplings", "method": {"name": "r²SCAN", "program": "dft", "known_error": "These runs use the DFT code's usual PAW data, as the ground state did."}, "notes": ["The gradients are for atoms at rest. Vzz is the tensor's principal value of largest size. A coupling is the size of eQVzz/h, for the isotope's tabulated quadrupole moment Q (Stone, IAEA, INDC(NDS)-0833, 2021). A site's number counts its element's sites in the structure's order.", "Spin–orbit coupling is left out, which can move the gradients at and beside Pt. In our tests it moved some heavy elements' by next to nothing, and Bi's in Bi₂Se₃ by over half.", "The gradients are those of the magnetic state, whose order, uneven filling of the orbitals or slight distortion can give a site a gradient or an asymmetry that the structure's symmetry forbids. Where it makes a site's atoms differ, the largest is given. An NQR line leaves out the hyperfine field of that order, which would split it.", "The remaining notes are on the crystal's structure and ground state.", "r²SCAN can give a metal moments that are too large, or that the real one lacks, and can choose the wrong order.", "r²SCAN's large moments on Mn made several metals' volumes over 5% too large in our tests."], "caution": "Some of these results are doubtful; see the notes after them.", "structure": {"cell": {"a": 4.053, "b": 12.219, "c": 7.346}, "sites": [["Sc", "2a", 0, 0, 0], ["Mn", "2d", 0, 0, 0.5], ["Mn", "4i", 0, 0.3272, 0], ["Mn", "4j", 0, 0.3352, 0.5], ["Pt", "4l", 0, 0.5, 0.2515], ["Pt", "8n", 0, 0.1688, 0.2534]], "relaxed_in": "r²SCAN", "starting_structure": "a calculated one from the Alexandria database"}, "values": {"sites": {"Sc": {"Vzz_1e21_V_per_m2": -1.55, "asymmetry": 0.83, "isotope": "45Sc", "quadrupole_coupling_size_MHz": 8.26, "highest_NQR_line_MHz": 1.64}, "Mn1": {"Vzz_1e21_V_per_m2": -1.5, "asymmetry": 0.07, "isotope": "55Mn", "quadrupole_coupling_size_MHz": 12.0, "highest_NQR_line_MHz": 3.59}, "Mn2": {"Vzz_1e21_V_per_m2": -1.9, "asymmetry": 0.34, "isotope": "55Mn", "quadrupole_coupling_size_MHz": 15.2, "highest_NQR_line_MHz": 4.46}, "Mn3": {"Vzz_1e21_V_per_m2": -1.68, "asymmetry": 0.01, "isotope": "55Mn", "quadrupole_coupling_size_MHz": 13.4, "highest_NQR_line_MHz": 4.01}, "Pt1": {"Vzz_1e21_V_per_m2": 10.2, "asymmetry": 0.65, "Vzz_axis": "along c"}, "Pt2": {"Vzz_1e21_V_per_m2": 13.0, "asymmetry": 0.16, "Vzz_axis": "at 52° to its shortest bond (to Mn)"}}}, "ground_state": {"method": "r²SCAN", "program": "dft", "energy_above_hull_meV_per_atom": 21, "magnetic_order": "antiferromagnetic"}, "notes_on_the_results": {"notes": ["By Löwdin's projections in the DFT code, Pt1's d orbitals hold 9.10 electrons, and dxy + dx²−y² − (dxz + dyz)/2 − dz² is −0.04, with z along the axis of Vzz; Pt2's d orbitals hold 9.12 electrons, and dxy + dx²−y² − (dxz + dyz)/2 − dz² is −0.04, with z along the axis of Vzz. These counts move charge from anions to cations, so they compare only between sites with like neighbours, and to about 0.03 electron. A positive imbalance makes Vzz more positive, but uneven p orbitals, which aren't counted, often outweigh it.", "The gradient at Pt1 and Pt2 is what is left of large parts that cancel.", "At Sc, Mn1, Mn2 and Mn3, a coarser mesh of k-points may change the gradient by up to a quarter, or by 0.04 × 10²¹ V/m² where it is small.", "We haven't compared a gradient at Pt1 and Pt2 with measurement, so the known error doesn't cover it.", "Where the asymmetry is near 1, Vzz's sign and axis say little."]}, "run_times": {"this_property": ["r²SCAN single point with electric field gradients (24 atoms, 528 k-points, spin-polarised): 1.9 min on 16 vCPUs (Intel Xeon).", "r²SCAN single point with electric field gradients on a coarser k-mesh as a check (24 atoms, 240 k-points, spin-polarised): 48 s on 16 vCPUs (Intel Xeon).", "r²SCAN single point (24 atoms, 240 k-points, spin-polarised): 2.2 min on 16 vCPUs (Intel Xeon).", "Together these used 79 vCPU-minutes."]}}